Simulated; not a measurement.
{"material": "amorphous SiO₂/largely crystalline HfO₂ with an oxide layer of 50% Sn and 50% Te", "family": "dipole layers between amorphous silica and largely crystalline hafnia", "design": {"dopant": "Sn", "codopant": "Te", "share": 50}, "added_cations_1e14_per_cm2": {"Sn": 3.63, "Te": 3.63}, "method": "Learned potentials made this structure. NEP89 quenched the two films, and PET-MAD relaxed them, and then, with every mass set to 25 u, melted the middle of the stack at 5000 K, held it at 3200 K for 4.5 ps, cooled it to 1400 K in 9 ps and then to 100 K, and relaxed it. r²SCAN at 500 eV (PAW, Γ point, dipole correction) then relaxed it for up to 12 steps, towards 0.12 eV/Å. Atoms tagged 0 stayed where the potentials put them, and those tagged 2 moved as one body. The undoped stacks' and crystalline oxides' values were calculated beforehand in the DFT code, with the same PAW files. A threshold shift is the vacuum step of a blank, which is the same stack with a layer of HfO₂, less this stack's.", "check_against_measurements": "This method missed its check: for six elements, differences between mean shifts were 0.32 V off, where 0.25 was allowed and predicting no change gives 0.44. That supports a large change's direction, and not its size. The other quantities are unchecked. No measured shift was compared for Sn. No measured shift was compared for Te.", "limits": "There is no silicon channel, gate metal or fixed charge, and the layer was put at the interface by hand. The potentials have no explicit long-range electrostatics. PET-MAD's energies favour large dipoles more than r²SCAN's do, so it probably exaggerates differences between layers. The slab's free faces can set its gap. The melt's height is fixed by an assumed volume for each oxide, which the added thickness mostly repeats.", "note": "This is one small glass. Its step scatters from glass to glass by 0.6 to 1.2 V, depending on the layer, so only the mean of many is a prediction. A state's shares are as the DFT code divides it among the atoms, and another division would give other shares.", "zero_of_the_shifts": "The blank only adds HfO₂ to HfO₂, which should shift nothing, yet its vacuum step lies 0.26 ± 0.05 V from that of the stack with no layer, for an unknown cause. So the zero of these shifts is unsure by about that much, and those from the blank were mostly more negative than the measured ones.", "threshold_shift_of_all_cells_V": {"mean": -0.39, "standard_error": 0.078, "cells": 126, "mean_from_the_stack_with_no_layer": -0.134}, "r2SCAN": {"vacuum_step_hafnia_less_silica_eV": -1.353, "slab_gap_eV": 3.335, "highest_filled_state_shares": {"O": 0.75, "Si": 0.02, "Hf": 0.01, "Te": 0.22, "Sn": 0.0}, "lowest_empty_state_shares": {"O": 0.5, "Si": 0.01, "Hf": 0.02, "Te": 0.34, "Sn": 0.13}, "threshold_shift_V": -0.322, "largest_force_left_eV_per_angstrom": 0.103, "dopants": {"Sn": {"effective_coordination_number": 4.77, "oxygen_bond_angstrom": 2.016, "share_of_its_oxygens_on_Si": 0.33, "share_of_its_oxygens_on_Hf": 0.56}, "Te": {"effective_coordination_number": 3.14, "oxygen_bond_angstrom": 1.914, "share_of_its_oxygens_on_Si": 0.46, "share_of_its_oxygens_on_Hf": 0.31}}, "Si_O_Si_bridges": 41, "oxygens_on_one_Si": 14, "O_O_bonds": 0}, "structure_from_the_learned_potentials": {"cell_angstrom": [10.5, 10.5, 30.0], "elements": "O O O Si O O O Si Si Si O O O O Si O O O O O O O O O O Si Si O O O Si Si O Si O O Si O O O Si Si Si O Si O O Si O O O O O O O O Si O Si O O Si Si O Si O Si Si O Si O O O Hf O O Hf O O Hf O O O Hf O O Hf Hf Hf O O Hf Hf O O O Hf Hf O O O O O O O Hf O Hf Hf Hf O O O O O O O Hf O O Hf O O Hf O Hf O O O Hf Hf O Hf O O O O O O O O Hf Hf O O O O O O O O O Te Te Te Sn O Sn O O Te Sn O O Sn O O O", "tags": "100111011010110110000010100110101110001000001010011100100010110000110111221221111112122221112211212222122111121212221111221121111111212112222121111111111111111111111111", "positions_angstrom": [[8.313, 2.083, 13.053], [8.244, 7.063, 5.335], [1.873, 1.411, 7.154], [1.749, 2.804, 11.086], [9.701, 8.417, 13.467], [2.264, 6.156, 10.32], [1.326, 9.439, 7.423], [7.334, 5.499, 11.191], [9.682, 2.613, 9.745], [7.905, 9.722, 8.63], [5.261, 4.48, 13.617], [9.821, 8.393, 6.613], [8.531, 6.182, 12.053], [1.763, 4.05, 12.111], [4.308, 3.884, 6.543], [1.215, 9.333, 16.702], [4.478, 3.983, 10.886], [9.495, 9.501, 8.96], [7.973, 9.884, 5.42], [5.726, 4.216, 5.82], [7.394, 2.097, 5.687], [3.8, 10.243, 7.648], [3.264, 3.131, 15.056], [7.485, 3.846, 7.737], [7.475, 5.844, 9.601], [7.238, 3.66, 6.124], [0.405, 1.994, 6.904], [0.258, 2.273, 10.887], [5.892, 6.081, 11.6], [1.698, 5.361, 7.89], [6.084, 10.25, 11.333], [2.68, 9.256, 8.271], [2.209, 3.538, 9.706], [2.859, 10.405, 11.252], [8.372, 1.884, 10.318], [7.784, 0.582, 7.75], [1.443, 4.853, 6.36], [3.001, 4.612, 5.849], [3.455, 5.922, 12.533], [8.394, 4.509, 5.345], [8.338, 4.94, 8.594], [3.43, 1.327, 7.544], [1.965, 6.646, 8.829], [0.536, 7.417, 8.886], [7.545, 2.314, 11.662], [4.382, 4.26, 8.147], [9.408, 4.207, 9.583], [0.031, 8.687, 8.016], [7.431, 8.528, 7.592], [2.368, 9.769, 9.81], [2.682, 1.532, 11.446], [6.239, 1.362, 11.523], [0.649, 3.451, 6.267], [0.347, 5.81, 5.556], [6.951, 9.761, 9.98], [4.195, 2.248, 6.456], [9.213, 5.822, 5.871], [9.158, 5.789, 7.498], [4.777, 5.048, 12.152], [9.852, 1.128, 6.023], [4.456, 10.02, 11.298], [8.618, 0.843, 17.259], [8.248, 0.815, 6.196], [3.086, 7.684, 8.211], [8.273, 8.459, 6.176], [10.147, 2.132, 8.299], [2.027, 5.631, 11.847], [3.816, 3.474, 9.465], [3.798, 1.894, 9.016], [1.686, 2.627, 15.268], [1.886, 9.776, 12.402], [4.368, 9.314, 16.466], [9.14, 0.978, 22.389], [5.216, 9.815, 23.09], [7.062, 4.614, 19.158], [3.942, 2.672, 24.288], [5.415, 6.136, 22.777], [7.847, 10.252, 18.237], [9.549, 7.828, 21.998], [3.431, 4.171, 20.281], [5.966, 1.63, 14.56], [1.744, 4.464, 19.178], [10.183, 2.416, 20.522], [2.836, 7.698, 24.034], [10.037, 8.068, 19.06], [1.048, 4.348, 22.594], [5.309, 2.602, 22.747], [7.77, 0.936, 23.925], [0.378, 6.345, 22.577], [0.792, 6.442, 12.496], [4.5, 7.811, 18.448], [8.715, 0.653, 20.099], [2.596, 4.351, 23.897], [3.396, 9.653, 24.482], [8.938, 3.841, 22.138], [7.194, 6.846, 21.711], [10.477, 2.547, 22.854], [3.703, 0.683, 20.124], [6.015, 8.084, 23.579], [6.864, 5.923, 24.275], [3.802, 4.256, 22.252], [6.33, 4.321, 22.37], [2.052, 7.719, 18.554], [8.73, 9.457, 23.888], [1.141, 8.293, 23.124], [0.982, 9.602, 18.706], [7.559, 2.256, 19.947], [5.924, 9.32, 17.802], [8.764, 3.961, 20.081], [7.991, 7.557, 23.449], [8.019, 9.51, 20.91], [9.138, 2.606, 24.407], [4.548, 4.308, 18.649], [1.465, 2.681, 24.459], [1.566, 6.107, 24.338], [1.12, 0.69, 22.919], [1.88, 1.085, 14.744], [8.379, 7.675, 20.201], [9.822, 3.808, 18.35], [4.696, 6.09, 20.522], [10.227, 9.786, 22.326], [3.869, 7.726, 22.376], [4.816, 9.516, 20.805], [6.018, 2.777, 18.67], [6.153, 10.493, 24.665], [1.022, 2.489, 18.936], [2.373, 9.564, 20.269], [4.92, 2.535, 20.486], [3.287, 6.239, 15.946], [3.476, 7.89, 20.33], [2.863, 8.041, 16.621], [0.012, 10.276, 20.448], [7.902, 4.249, 23.772], [9.601, 5.834, 20.337], [6.433, 0.874, 22.361], [1.771, 6.601, 20.904], [2.423, 2.389, 20.473], [6.663, 2.688, 24.255], [9.294, 5.982, 23.785], [3.819, 0.876, 22.411], [4.021, 5.964, 24.296], [0.667, 6.251, 19.009], [2.695, 1.072, 24.058], [6.141, 5.963, 16.707], [6.794, 9.388, 15.876], [6.969, 7.683, 18.78], [5.184, 0.694, 18.544], [8.44, 4.098, 15.474], [7.549, 2.083, 17.238], [1.243, 2.804, 16.848], [6.651, 9.45, 12.656], [9.041, 0.826, 15.696], [9.861, 7.574, 11.885], [4.498, 1.809, 15.769], [5.584, 9.209, 14.385], [5.688, 6.055, 18.633], [5.616, 7.359, 14.216], [4.987, 5.684, 15.186], [0.351, 6.003, 17.037], [2.539, 8.608, 14.617], [1.137, 9.785, 14.318], [7.858, 2.308, 14.962], [7.244, 3.908, 11.488], [5.355, 3.169, 16.666], [10.191, 4.313, 16.351], [9.951, 0.936, 18.256], [2.206, 0.824, 18.563], [0.592, 3.615, 14.637]]}, "structure_after_r2SCAN": {"cell_angstrom": [10.5, 10.5, 30.0], "elements": "O O O Si O O O Si Si Si O O O O Si O O O O O O O O O O Si Si O O O Si Si O Si O O Si O O O Si Si Si O Si O O Si O O O O O O O O Si O Si O O Si Si O Si O Si Si O Si O O O Hf O O Hf O O Hf O O O Hf O O Hf Hf Hf O O Hf Hf O O O Hf Hf O O O O O O O Hf O Hf Hf Hf O O O O O O O Hf O O Hf O O Hf O Hf O O O Hf Hf O Hf O O O O O O O O Hf Hf O O O O O O O O O Te Te Te Sn O Sn O O Te Sn O O Sn O O O", "tags": "100111011010110110000010100110101110001000001010011100100010110000110111221221111112122221112211212222122111121212221111221121111111212112222121111111111111111111111111", "positions_angstrom": [[8.251, 2.094, 12.839], [8.244, 7.063, 5.335], [1.873, 1.411, 7.154], [1.711, 2.772, 11.048], [9.536, 8.168, 13.578], [2.282, 6.144, 10.312], [1.326, 9.439, 7.423], [7.253, 5.48, 11.11], [9.661, 2.607, 9.728], [7.905, 9.722, 8.63], [5.367, 4.4, 13.442], [9.821, 8.393, 6.613], [8.442, 6.033, 12.071], [1.736, 4.032, 12.048], [4.308, 3.884, 6.543], [1.222, 9.255, 16.362], [4.405, 3.959, 10.848], [9.495, 9.501, 8.96], [7.973, 9.884, 5.42], [5.726, 4.216, 5.82], [7.394, 2.097, 5.687], [3.8, 10.243, 7.648], [3.236, 3.014, 14.627], [7.485, 3.846, 7.737], [7.494, 5.903, 9.557], [7.238, 3.66, 6.124], [0.405, 1.994, 6.904], [0.213, 2.244, 10.88], [5.806, 6.086, 11.462], [1.698, 5.361, 7.89], [6.032, 10.231, 11.243], [2.68, 9.256, 8.271], [2.154, 3.498, 9.652], [2.817, 10.379, 11.231], [8.323, 1.858, 10.188], [7.784, 0.582, 7.75], [1.443, 4.853, 6.36], [3.001, 4.612, 5.849], [3.426, 5.86, 12.542], [8.394, 4.509, 5.345], [8.338, 4.94, 8.594], [3.43, 1.327, 7.544], [1.965, 6.646, 8.829], [0.536, 7.417, 8.886], [7.442, 2.303, 11.477], [4.382, 4.26, 8.147], [9.396, 4.206, 9.591], [0.031, 8.687, 8.016], [7.431, 8.528, 7.592], [2.341, 9.781, 9.78], [2.652, 1.51, 11.424], [6.145, 1.347, 11.365], [0.649, 3.451, 6.267], [0.347, 5.81, 5.556], [6.915, 9.729, 9.933], [4.195, 2.248, 6.456], [9.213, 5.822, 5.871], [9.158, 5.789, 7.498], [4.74, 5.027, 12.065], [9.852, 1.128, 6.023], [4.415, 9.97, 11.282], [8.615, 0.743, 16.936], [8.248, 0.815, 6.196], [3.086, 7.684, 8.211], [8.273, 8.459, 6.176], [10.147, 2.132, 8.299], [1.999, 5.614, 11.828], [3.767, 3.467, 9.434], [3.798, 1.894, 9.016], [1.684, 2.488, 14.971], [1.831, 9.732, 12.327], [4.324, 9.273, 16.239], [9.213, 0.904, 22.014], [5.29, 9.741, 22.714], [7.115, 4.554, 18.845], [4.016, 2.598, 23.912], [5.489, 6.062, 22.402], [7.854, 10.192, 17.955], [9.634, 7.749, 21.629], [3.468, 4.125, 19.92], [5.922, 1.495, 14.298], [1.782, 4.396, 18.824], [10.221, 2.348, 20.164], [2.909, 7.624, 23.658], [10.089, 8.0, 18.688], [1.121, 4.274, 22.219], [5.383, 2.528, 22.372], [7.843, 0.862, 23.55], [0.452, 6.271, 22.202], [0.733, 6.399, 12.448], [4.531, 7.679, 18.098], [8.756, 0.607, 19.779], [2.669, 4.277, 23.521], [3.47, 9.579, 24.107], [9.019, 3.78, 21.773], [7.273, 6.762, 21.34], [10.551, 2.472, 22.479], [3.73, 0.637, 19.752], [6.088, 8.01, 23.203], [6.938, 5.849, 23.899], [3.875, 4.182, 21.876], [6.403, 4.247, 21.995], [2.085, 7.658, 18.211], [8.803, 9.383, 23.512], [1.215, 8.219, 22.749], [1.022, 9.529, 18.378], [7.599, 2.208, 19.581], [5.91, 9.281, 17.54], [8.814, 3.904, 19.734], [8.064, 7.483, 23.073], [8.144, 9.438, 20.618], [9.212, 2.531, 24.031], [4.6, 4.256, 18.291], [1.538, 2.607, 24.084], [1.639, 6.033, 23.963], [1.193, 0.616, 22.543], [1.919, 0.91, 14.627], [8.453, 7.621, 19.852], [9.852, 3.734, 17.99], [4.762, 6.012, 20.185], [10.3, 9.712, 21.95], [3.943, 7.652, 22.0], [4.89, 9.448, 20.341], [6.059, 2.74, 18.327], [6.227, 10.418, 24.289], [1.063, 2.425, 18.586], [2.424, 9.491, 19.929], [4.965, 2.481, 20.123], [3.479, 6.074, 15.771], [3.528, 7.821, 19.968], [2.927, 7.871, 16.308], [0.069, 10.227, 20.075], [7.975, 4.175, 23.397], [9.666, 5.77, 19.961], [6.506, 0.8, 21.985], [1.855, 6.497, 20.524], [2.467, 2.329, 20.118], [6.737, 2.614, 23.88], [9.368, 5.908, 23.409], [3.893, 0.802, 22.036], [4.094, 5.89, 23.921], [0.72, 6.176, 18.638], [2.768, 0.998, 23.682], [6.394, 5.95, 16.485], [6.765, 9.352, 15.648], [6.984, 7.679, 18.516], [5.19, 0.715, 18.164], [8.416, 4.047, 15.221], [7.516, 1.978, 16.896], [1.352, 2.786, 16.55], [6.671, 9.444, 12.542], [9.025, 0.754, 15.378], [9.717, 7.473, 11.945], [4.496, 1.838, 15.49], [5.562, 9.112, 14.172], [5.774, 6.007, 18.348], [5.672, 7.269, 14.053], [5.197, 5.535, 15.048], [0.436, 5.919, 16.66], [2.488, 8.41, 14.383], [1.096, 9.657, 14.256], [7.794, 2.257, 14.728], [7.111, 3.878, 11.268], [5.439, 3.279, 16.197], [10.207, 4.24, 16.006], [9.957, 0.884, 17.908], [2.233, 0.751, 18.216], [0.506, 3.375, 14.335]]}, "run_times": ["melt and quench of 2 cells with the learned potential PET-MAD, 64 runs (168 atoms): 2,907 to 5,144 s each on 4 vCPUs (AMD EPYC).", "r²SCAN relaxation, 128 runs (168 atoms): 144 to 926 s each on 16 vCPUs (AMD EPYC, Intel Xeon).", "HSE06 single point, 4 runs (168 atoms): 432 to 620 s each on 16 vCPUs (AMD EPYC)."]}